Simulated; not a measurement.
{"formula": "Ti3WIr2", "space_group": "Cmmm", "property": "surface energy and work function", "of": {"face": "(1 3 0)", "termination": "half a plane of Ti, with WIr2 at 1.54 Å beneath it as cut"}, "method": {"name": "r²SCAN on a slab", "program": "dft", "known_error": "In our r²SCAN tests, work functions were 0.2 eV too low on average and up to 0.7 (37 faces of 16 crystals), and five elements' mean surface energies within 21% of measurement; compounds' are untested."}, "notes": ["The surface stress is rough: in our test on one face of a metal, it went from 0.8 to 1.9 N/m with the mesh and the thickness.", "The cut leaves half of one plane on each side, and a face that ends in a whole plane can have very different values.", "The cut breaks 34.5 Ti–Ir (2.70 to 2.71 Å), 17.2 Ti–Ti (3.09 to 3.15 Å), 6.9 Ti–W (2.69 Å), 6.9 W–Ir (3.13 Å) and 3.4 Ir–Ir (3.08 Å) bonds per nm², for the two new faces together.", "The slab is bare and stoichiometric. A learned potential (PET-OMat) chose its cut and starting positions, from which r²SCAN relaxed it. A reconstruction may have been missed, and no other thickness was tried.", "The values leave out spin–orbit coupling."], "values": {"surface_energy_J_per_m2": 3.14, "work_function_eV": 3.39, "tensile_surface_stress_averaged_over_directions_N_per_m": 2.8, "outer_atoms_move_out_from_slab_middle_A": {"Ti": -0.15}}, "structure": {"cell": {"a": 4.403, "b": 13.183, "c": 3.109}, "sites": [["Ti", "2a", 0, 0, 0], ["Ti", "4i", 0, 0.3357, 0], ["W", "2c", 0.5, 0, 0.5], ["Ir", "4j", 0, 0.1683, 0.5]], "relaxed_in": "r²SCAN", "starting_structure": "a guess, made by putting other elements into another crystal's structure, and relaxing or resizing it with learned potentials", "slab": {"atoms": 60, "thickness_A": 15.6, "surface_cell": {"a": 3.11, "b": 18.66, "gamma": 90.0}}}, "ground_state": {"method": "r²SCAN", "program": "dft", "energy_above_hull_meV_per_atom": 0, "magnetic_order": "none"}, "notes_on_the_results": {"notes": ["Another cut of this face gives 3.22 J/m², as the mean of its two sides.", "Another cut of this face gives 3.15 J/m², as the mean of its two sides."]}, "run_times": {"this_property": ["The learned potential PET-OMat, first guess at the structure, which DFT may not use (6 atoms): 8 s on 4 vCPUs (AMD EPYC).", "The learned potential PET-OMat, screening and relaxations of candidate slabs, 3 runs (at most 112 atoms): from 29 s (1 face) to 4.2 min (13 faces) on 16 vCPUs (AMD EPYC), summing to 6.5 min.", "r²SCAN relaxation in a fixed cell, 7 runs (cell with vacuum): from 10 s (12 atoms, 108 k-points, 6 steps) to 3.1 min (30 atoms, 48 k-points, 6 steps) on 16 vCPUs, summing to 10 min.", "r²SCAN single point (12 atoms, 234 k-points, cell with vacuum): 59 s on 4 vCPUs (Intel Xeon).", "r²SCAN single point, 12 runs: from 9 s (6 atoms, 2,268 k-points) to 2.7 min (60 atoms, 54 k-points, cell with vacuum) on 16 vCPUs, summing to 13 min.", "Together these used 8.0 vCPU-hours.", "These runs were for 7 cuts of its faces together."]}}